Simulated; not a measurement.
{"formula": "HfZrB4", "space_group": "Immm", "property": "orbital make-up of the electronic states", "method": {"name": "r²SCAN, with Löwdin's projections of the states", "program": "our DFT code", "known_error": "In our tests on 61 crystals, our DFT code and VASP agreed within 0.05 eV on a centre and 1 point on a share nine times in ten, but another choice of orbitals often changes a share by 10 to 60% of itself, and typically moves a centre by 0.1 eV, or by 0.3 for an early metal's d and 0.7 for a metal's p."}, "notes": ["Our DFT code projects the states on free atoms' orbitals, made orthogonal by Löwdin's method, and our own script averages over energy, so counts and shares are approximate.", "A shell's centre is the mean energy of the middle 80% of its filled states, over all its element's atoms, and its marks are the means around their 10% and 90% points. Its count includes its share of the bonds, so a formally empty shell has one too.", "Energies are from the Fermi level, and states are counted down to −17 eV. A shell may have gaps between its marks, so its centre is a mean and needn't be a level. Weight in a distant band can pull a mark far out, and the centre too.", "Densities of states are of both spins, and are converged to about 5%, except beside narrow peaks and in dips. Those at the Fermi level are averaged over about 0.1 eV, so beside a steep edge they take in its tail.", "The rest of the states lies in shells that aren't named, such as most elements' outer s, or in no orbital, as between the atoms. Most metals' empty p shells aren't projected on, so their neighbours' counts and shares take in part of that weight.", "These states are calculated without spin–orbit coupling, which would split Hf 5d."], "structure": {"cell": {"a": 3.152, "b": 5.46, "c": 7.03}, "sites": [["Hf", "2a", 0, 0, 0], ["Zr", "2c", 0.5, 0.5, 0], ["B", "8l", 0, 0.3334, 0.2506]], "relaxed_in": "r²SCAN", "starting_structure": "a calculated one from the Alexandria database"}, "values": {"filled_shells": {"Hf 5d": {"electrons_per_atom": 3.0, "centre_eV": -4.12, "lower_mark_eV": -9.8, "upper_mark_eV": -1.4}, "Zr 4d": {"electrons_per_atom": 3.0, "centre_eV": -3.91, "lower_mark_eV": -9.4, "upper_mark_eV": -1.3}, "B 2p": {"electrons_per_atom": 2.5, "centre_eV": -5.1, "lower_mark_eV": -9.7, "upper_mark_eV": -2.6}}, "states_at_the_fermi_level_per_eV_per_atom": 0.094, "mean_states_per_eV_per_atom_in_ranges_from_the_fermi_level": {"−1.5 to 0 eV": 0.1, "−0.3 to 0 eV": 0.069, "0 to 0.3 eV": 0.11, "0 to 1.5 eV": 0.2}, "shares_at_the_fermi_level_percent": {"Zr 4d": 38, "Hf 5d": 34, "B 2p": 25, "the rest": 3}, "states_at_the_fermi_level_per_eV_per_atom_of_its_element": {"Hf 5d": 0.19, "Zr 4d": 0.21, "B 2p": 0.036}}, "ground_state": {"method": "r²SCAN", "program": "our DFT code", "energy_above_hull_meV_per_atom": 1, "magnetic_order": "none"}, "notes_on_the_results": {"notes": ["Within 1.5 eV of the Fermi level the density of states, per eV and atom and averaged over about 0.1 eV, is highest (0.39) at the upper end of that range. Within 1.5 eV of the Fermi level it is lowest (0.050) at −0.35 eV."]}, "run_times": {"this_property": ["Our DFT code, r²SCAN single point with density of states (6 atoms, 13×13×13 k-mesh, 24×24×24 k-mesh for the density of states): 16 s on 16 vCPUs (Intel Xeon)."]}}